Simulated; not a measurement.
{"formula": "Ti5Ni4Ir", "space_group": "P4/mmm", "property": "electric field gradients and quadrupole couplings", "method": {"name": "r²SCAN", "program": "our DFT code", "known_error": "These runs use our DFT code's usual PAW data, as the ground state did."}, "notes": ["The gradients are for atoms at rest. Vzz is the tensor's principal value of largest size. A coupling is the size of eQVzz/h, for the isotope's tabulated quadrupole moment Q (Stone, IAEA, INDC(NDS)-0833, 2021). A site's number counts its element's sites in the structure's order.", "Spin–orbit coupling is left out, which can move the gradients at and beside Ir. In our tests it moved some heavy elements' by next to nothing, and Bi's in Bi₂Se₃ by over half.", "The gradients are those of the magnetic state, whose order, uneven filling of the orbitals or slight distortion can give a site a gradient or an asymmetry that the structure's symmetry forbids. Where it makes a site's atoms differ, the largest is given. An NQR line leaves out the hyperfine field of that order, which would split it.", "The remaining notes are on the crystal's structure and ground state.", "r²SCAN can give a metal moments that are too large, or that the real one lacks, and can choose the wrong order."], "caution": "The crystal's structure or ground state is in some doubt; see the notes after the results.", "values": {"sites": {"Ti1": {"Vzz_1e21_V_per_m2": 0.9, "asymmetry": 0.0, "isotope": "49Ti", "quadrupole_coupling_size_MHz": 5.38, "highest_NQR_line_MHz": 1.15}, "Ti2": {"Vzz_1e21_V_per_m2": -0.36, "asymmetry": 0.0, "isotope": "49Ti", "quadrupole_coupling_size_MHz": 2.14, "highest_NQR_line_MHz": 0.458}, "Ti3": {"Vzz_1e21_V_per_m2": 0.85, "asymmetry": 0.0, "isotope": "49Ti", "quadrupole_coupling_size_MHz": 5.1, "highest_NQR_line_MHz": 1.09}, "Ni1": {"Vzz_1e21_V_per_m2": -1.67, "asymmetry": 0.0, "isotope": "61Ni", "quadrupole_coupling_size_MHz": 6.55, "highest_NQR_line_MHz": 3.28}, "Ni2": {"Vzz_1e21_V_per_m2": 0.87, "asymmetry": 0.0, "isotope": "61Ni", "quadrupole_coupling_size_MHz": 3.41, "highest_NQR_line_MHz": 1.7}, "Ir": {"Vzz_1e21_V_per_m2": -6.28, "asymmetry": 0.0, "Vzz_axis": "along c", "isotope": "191Ir", "quadrupole_coupling_size_MHz": 124, "highest_NQR_line_MHz": 62.0}}}, "structure": {"cell": {"a": 2.963, "c": 15.661}, "sites": [["Ti", "1a", 0, 0, 0], ["Ti", "2g", 0, 0, 0.1976], ["Ti", "2g", 0, 0, 0.3932], ["Ni", "2h", 0.5, 0.5, 0.089], ["Ni", "2h", 0.5, 0.5, 0.3059], ["Ir", "1d", 0.5, 0.5, 0.5]], "relaxed_in": "r²SCAN", "starting_structure": "a calculated one from the Alexandria database"}, "ground_state": {"method": "r²SCAN", "program": "our DFT code", "energy_above_hull_meV_per_atom": 67, "magnetic_order": "antiferromagnetic", "kind_of_order_is_decided_in_this_method": false}, "notes_on_the_results": {"notes": ["By Löwdin's projections in our DFT code, Ir's d orbitals hold 7.98 electrons, and dxy + dx²−y² − (dxz + dyz)/2 − dz² is 0.00, with z along the axis of Vzz. These counts move charge from anions to cations, so they compare only between sites with like neighbours, and to about 0.03 electron. A positive imbalance makes Vzz more positive, but uneven p orbitals, which aren't counted, often outweigh it.", "The gradient at Ir is less sure than the known error says.", "The gradient at Ni1 and Ni2 is less sure than the known error says. In our repeats of gradients over 0.3 × 10²¹ V/m² that passed our other checks, our DFT code's and VASP's sizes differed by over a quarter at 17 of 48 sites of Ni, against 4% of the sites of most other elements.", "At Ti1, Ti2, Ti3, Ni1 and Ni2, a coarser mesh of k-points may change the gradient by up to a quarter, or by 0.04 × 10²¹ V/m² where it is small.", "The remaining notes are on the crystal's structure and ground state.", "The magnetic order is undecided, since the lowest states are too close to rank with confidence."]}, "run_times": {"this_property": ["Our DFT code, r²SCAN single point with electric field gradients (10 atoms, 2,904 k-points, spin-polarised): 4.0 min on 16 vCPUs (Intel Xeon).", "Our DFT code, r²SCAN single point with electric field gradients on a coarser k-mesh as a check (10 atoms, 1,350 k-points, spin-polarised): 5.2 min on 4 vCPUs (Intel Xeon).", "Our DFT code, r²SCAN single point (10 atoms, 676 k-points, spin-polarised): 77 s on 16 vCPUs (AMD EPYC).", "Together these used 1.8 vCPU-hours."]}}